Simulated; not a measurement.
{"film": "amorphous In–Ga–Zn oxide (In:Ga:Zn = 2:3:1)", "defect": "one added H", "series": "Added H atoms in amorphous In–Ga–Zn oxide (In:Ga:Zn = 2:3:1), from site to site", "method": "Plane-wave PAW DFT in our DFT code, at the one k-point (¼, ¼, ¼) and at the film's own fixed lattice. r²SCAN found the structures, with the middle of a smooth cutoff at 330 eV in the searches and then at 540 eV. HSE06, DD-PBE0 and HISS are single points at those structures, at 510 eV. DD-PBE0 has 1/ε∞ = 0.282 of exact exchange, by the film's calculated ε∞, and HISS is a double range-separated hybrid. An even number of electrons was relaxed without spin, and then tested for a lower magnetic state in r²SCAN, but in the hybrids only at saddles with a narrow gap. \"HSE06, relaxed\" is no single point, but has each structure converged again in HSE06. At each charge DFT relaxed starting structures about the site, and for a full shell that stayed there a learned potential proposed more. The lowest form at the site was taken, which needn't be the lowest in the cell. Where hops were searched, it then settled, step by step, into any lower minimum that it reaches with its electrons kept, either over less than 0.2 eV or, if that minimum is no hop away, by a way no higher than its lowest hop. Values are for the settled form unless they say otherwise. H was searched throughout one sphere, of radius 3.5 Å about an O, so its forms lie at different places. At +1 it's a hydroxyl. At −1 it was searched as H⁻ on metal, and separately as a hydroxyl beside two electrons that metals trap within 4.2 Å of the H, and a level takes the lower of those in each method unless it says otherwise. That second search mostly began by drawing two metals together as the O between them made way. It had no learned potential, hops or settling, so how fast its form arises is unknown, and charge 0 wasn't started from it. A hop moves an O or H by over 1.5 Å to another site, or changes what an H is bonded to. It keeps any trapped electrons at every minimum and saddle on its way, and in r²SCAN has a barrier back of at least 0.15 eV. Its barrier is r²SCAN's highest saddle over the start, with no zero-point energy or correction for images. Where it has several, those within 0.1 eV of that one were tested too, and some lower ones, as where its prefactor is large. Its rate adds the waiting time over any of them that lengthens the wait by a quarter or more in some method. An untested one may still be the slowest. A rate is along that one way, and counts no time in any minimum but the start. A hop's end may fall further. A single hop may be undone, so these aren't the activation energies of diffusion. Climbing-image nudged elastic bands (NEBs) ran towards the likeliest neighbouring minima. A saddle was sought at each hump, and any that converged was relaxed down both sides, until saddles, or NEBs with no hump, joined the two ends, or a few rounds had run. The lowest hops found are given, with each sort of end in turn. Rates are from harmonic transition-state theory with quantum modes and no thermal expansion, times Skodje and Truhlar's tunnelling factor for a parabolic barrier. A prefactor is one saddle's rate divided by exp(−barrier/kT), so it includes the zero-point energy, which the barrier leaves out. Every method's rate has r²SCAN's prefactor, in which any other mode within 15 cm⁻¹ of zero counts as 15. The modes are the whole cell's, at the lower cutoff. Structures and charges are r²SCAN's. In, Ga and Zn count as bonded to O within 2.65, 2.35 and 2.5 Å, and to H within 2.45, 2.2 and 2.25. A bond to O is broken or made if it passes that by 0.15 Å on both sides. Coordinates are in Å from the O, the vacant site, the H or the middle of two H.", "film's_making": "The film is modelled by 8 cubic, periodic and stoichiometric cells of 174 atoms, with no surface and no hydrogen of their own. A learned potential cooled each from a melt, at 10 K/ps from 1,900 to 700 K, at no pressure. r²SCAN relaxed the cells to zero pressure, though a cube keeps a shear stress of about 1 GPa, and aged them: it put a vacancy (neutral, and +2) or a proton at each O, or a hydride beside each metal atom, relaxed, undid that and relaxed again, and kept any form that was over 0.04 eV lower with no O–O or metal–metal bond. A wider search can still find lower ones. A sputtered or ALD film isn't made so, and its structure may differ.", "known_errors": "At 34 sites r²SCAN's search was repeated with twice the effort and another seed. Of their 50 lowest barriers, 37 stayed within 0.05 eV. The rest moved by a median of 24%, and three several-fold, mostly as the defect began in another form. At the full cutoff and with opposite finite differences, 12 hops' r²SCAN prefactors moved by 0.08 of a decade (root mean square; 20%), but the harmonic approximation itself wasn't tested. Converged again in cells eight times as large, in r²SCAN at the lower cutoff, 61 barriers moved by 0.10 eV (root mean square; 12% of their mean), and most where the defect rearranges the film widely. Nine more had saddles whose filled level lay over r²SCAN's conduction edge or within 0.3 eV of it, and at least four of those ionised. Even with their electrons kept at the defect, the nine fell by 25% on average (17% in HSE06 at those structures), and two by over 75%. At the same structures, 31 r²SCAN barriers differed in VASP by 0.05 eV (root mean square; 6%). Against the RPA at the same structures, 36 barriers of defects with H were on average 12% lower in r²SCAN, and 7 to 8% in HSE06 and DD-PBE0, while HISS's scattered by 12%. For 24 of bare vacancies, the root mean square difference was 5% in HSE06 and DD-PBE0, 10% in r²SCAN and 14% in HISS. ", "lab_check": "We found no measurement of single hops in a film, or of H⁻'s, so only H⁺'s long-range diffusion was tested. For H⁺ in crystalline In₂O₃, HSE06's diffusivity at 450 °C was 6 times the measured one, within our bar of 30 times, but its activation energy was 44% (0.21 eV) too high, which misses our bar of 25%. In amorphous InGaZnO₄, HSE06's diffusivity (a geometric mean of eight cells) was off from four measured ones by a factor of 12 (from the logarithms' root mean square), within the bar of 30, being about 12 times too low at 100 °C and 19 times too high at 400. Its activation energy was 54% (0.44 eV) over the slope through those four, which misses the bar of 25%, and the other methods' were 46 to 68% over. The search was widened after the first comparison, in which HSE06 had a factor of 14 and 61%. The four are from one study, by way of a later paper's figure, of films rich in H whose ratio we took to be 1:1:1, and don't lie on one line: deuterium's slope up to 200 °C is 0.89 eV, and H's from 300 °C is 1.29. In crystalline ZnO, where we set no bar as measured slopes disagree, HSE06's diffusivity at 300 °C was about 85 times two measured ones, which traps may lower. Models of films' anneals and transistors' drift that were built on like calculations have missed their tests against measurements.", "cell": {"atoms": "In24 Ga36 Zn12 O102", "side_Å": 12.92, "film's_density_g/cm³": 5.81}, "site": "cell 8, site 119, an O that was chosen at random, apart from its cell's others", "charges": [{"charge": "+1", "start": {"hydrogen_is": "a hydroxyl", "hydrogen": [{"nearest_O_Å": 0.975, "next_O_Å": 1.94, "between_those_O_Å": 2.85, "nearest_O's_metals": "Ga at 1.88 Å (4 O), In at 2.15 Å (6 O)", "Bader_charge_e": 0.61}]}, "search": "18 relaxations at neighbouring places, 30 NEBs and 26 saddles", "hops": [{"hop": "the proton moves to another O", "saddles_on_the_way": 2, "H_moves_Å": [0.94], "film's_change": {"furthest_move": "Ga by 0.93 Å", "move_over_0.5_Å": "2 Ga, 1 O and 1 Zn", "bonds_broken": "2 Ga–O and 1 Zn–O", "bonds_made": "2 Ga–O and 1 Zn–O"}, "saddle": {"its_unstable_mode_moves_most": "H", "hydrogen": [{"nearest_O_Å": 1.213, "next_O_Å": 1.26, "between_those_O_Å": 2.47, "nearest_O's_metals": "Ga at 1.87 Å (5 O), Ga at 1.87 Å (4 O)", "Bader_charge_e": 0.64}], "atoms_within_3.5_Å_of_the_moving_H_xyz": "H 0.00 0.00 0.00; O -1.18 -0.22 0.18; O 1.25 0.10 -0.12; Ga -1.64 -1.74 -0.81; Ga 2.02 -1.29 0.85; O -0.11 -2.68 -0.30; O 0.72 -1.74 2.05; Ga -2.74 0.82 0.09; O 0.79 2.85 0.01; Ga -0.14 -0.40 2.96; In 2.19 0.41 -2.01; Ga 1.74 2.02 1.38; O 1.20 0.88 2.72; O -2.02 2.28 -0.89; O 0.35 1.07 -3.15; Ga -0.96 3.31 0.26", "imaginary_wavenumber_cm⁻¹": 926}, "end": {"hydrogen_is": "a hydroxyl", "hydrogen": [{"nearest_O_Å": 0.994, "next_O_Å": 1.81, "between_those_O_Å": 2.79, "nearest_O's_metals": "Ga at 1.89 Å (4 O), Ga at 1.92 Å (5 O)", "Bader_charge_e": 0.64}]}, "end_over_the_start_eV": {"r²SCAN": 0.33, "HSE06": 0.34, "DD-PBE0": 0.35, "HISS": 0.37, "HSE06, relaxed": 0.34}, "barrier_eV": {"r²SCAN": 0.53, "HSE06": 0.57, "DD-PBE0": 0.6, "HISS": 0.67, "HSE06, relaxed": 0.57}, "barrier's_range_across_methods": {"eV": 0.14, "percent_of_their_mean": 24}, "zero-point_change_eV": -0.15, "other_saddles_that_slow_it": [{"over_r²SCAN's_highest_eV": {"r²SCAN": -0.2, "HSE06": -0.22, "DD-PBE0": -0.24, "HISS": -0.28}, "imaginary_wavenumber_cm⁻¹": 41, "zero-point_change_eV": -0.03, "prefactor_THz": {"100 °C": 16.0, "250 °C": 15.0, "400 °C": 14.0}}], "rates": {"100 °C": {"prefactor_THz": 4200.0, "log10_of_the_rate_per_second": {"r²SCAN": 8.3, "HSE06": 7.8, "DD-PBE0": 7.5, "HISS": 6.5, "HSE06, relaxed": 7.9}, "range_in_decades": 1.7, "H's_rate_over_D's": 3.0}, "250 °C": {"prefactor_THz": 1200.0, "log10_of_the_rate_per_second": {"r²SCAN": 9.7, "HSE06": 9.4, "DD-PBE0": 9.2, "HISS": 8.6, "HSE06, relaxed": 9.4}, "range_in_decades": 1.1, "H's_rate_over_D's": 1.9}, "400 °C": {"prefactor_THz": 640.0, "log10_of_the_rate_per_second": {"r²SCAN": 10.4, "HSE06": 10.3, "DD-PBE0": 10.1, "HISS": 9.7, "HSE06, relaxed": 10.3}, "range_in_decades": 0.8, "H's_rate_over_D's": 1.6}}, "notes": ["Its rates, and H's over D's (in r²SCAN), count the other saddle given too, while the barrier and the prefactor beside them are those of r²SCAN's highest alone. A height over it is from single points at both saddles, as the search left them, with spin tested only at a narrow gap. Relaxed HSE06 takes HSE06's."]}, {"hop": "the proton moves to another O", "saddles_on_the_way": 1, "at_the_highest": "a rearrangement on the way", "H_moves_Å": [2.42], "film's_change": {"furthest_move": "Zn by 1.01 Å", "move_over_0.5_Å": "1 Zn, 2 O and 2 Ga", "bonds_broken": "3 Ga–O and 2 Zn–O", "bonds_made": "2 Ga–O and 1 Zn–O"}, "saddle": {"its_unstable_mode_moves_most": "O", "hydrogen": [{"nearest_O_Å": 0.986, "next_O_Å": 1.98, "between_those_O_Å": 2.93, "nearest_O's_metals": "Ga at 2.00 Å (5 O), In at 2.15 Å (5 O), Ga at 2.17 Å (5 O)", "Bader_charge_e": 0.6}], "moving_O's_metals": "Ga at 1.81 Å (4 O), In at 2.05 Å (6 O)", "atoms_within_3.5_Å_of_the_moving_O_xyz": "O 0.00 0.00 0.00; Ga 0.81 -1.22 1.07; H -0.98 -1.69 -0.30; In 0.87 0.41 -1.81; Ga 0.40 2.09 1.48; O -0.67 -1.61 2.18; O 2.68 -0.42 -0.83; Ga -1.77 -0.10 2.24; O -0.33 0.96 2.71; O -1.57 -2.47 -0.17; O -2.85 -0.18 0.69; O -0.59 2.90 0.16; O 1.43 -2.75 0.23; O 2.19 1.95 1.10; O 2.22 -0.79 2.17; O 1.08 -1.71 -2.50; O -1.01 1.12 -2.95; O 1.48 2.62 -1.76", "imaginary_wavenumber_cm⁻¹": 74}, "end": {"hydrogen_is": "a hydroxyl", "hydrogen": [{"nearest_O_Å": 0.987, "next_O_Å": 1.89, "between_those_O_Å": 2.83, "nearest_O's_metals": "Ga at 1.91 Å (4 O), In at 2.13 Å (5 O)", "Bader_charge_e": 0.61}]}, "end_over_the_start_eV": {"r²SCAN": 0.45, "HSE06": 0.53, "DD-PBE0": 0.55, "HISS": 0.58, "HSE06, relaxed": 0.53}, "barrier_eV": {"r²SCAN": 0.62, "HSE06": 0.62, "DD-PBE0": 0.62, "HISS": 0.57, "HSE06, relaxed": 0.63}, "barrier's_range_across_methods": {"eV": 0.06, "percent_of_their_mean": 10}, "zero-point_change_eV": 0.02, "rates": {"100 °C": {"prefactor_THz": 1.5, "log10_of_the_rate_per_second": {"r²SCAN": 3.8, "HSE06": 3.8, "DD-PBE0": 3.9, "HISS": 4.5, "HSE06, relaxed": 3.6}, "range_in_decades": 0.8, "H's_rate_over_D's": 1.0}, "250 °C": {"prefactor_THz": 1.7, "log10_of_the_rate_per_second": {"r²SCAN": 6.2, "HSE06": 6.2, "DD-PBE0": 6.3, "HISS": 6.7, "HSE06, relaxed": 6.1}, "range_in_decades": 0.6, "H's_rate_over_D's": 1.0}, "400 °C": {"prefactor_THz": 1.7, "log10_of_the_rate_per_second": {"r²SCAN": 7.6, "HSE06": 7.6, "DD-PBE0": 7.6, "HISS": 8.0, "HSE06, relaxed": 7.5}, "range_in_decades": 0.5, "H's_rate_over_D's": 1.0}}, "notes": ["In HISS there is little or no barrier back, so the end wouldn't last."]}, {"hop": "the proton moves to another O", "saddles_on_the_way": 1, "H_moves_Å": [3.46], "film's_change": {"furthest_move": "Zn by 0.61 Å", "move_over_0.5_Å": "1 Zn and 1 Ga", "bonds_broken": "1 In–O, 1 Ga–O and 1 Zn–O", "bonds_made": "1 In–O and 1 Ga–O"}, "saddle": {"its_unstable_mode_moves_most": "H", "hydrogen": [{"nearest_O_Å": 1.175, "next_O_Å": 1.25, "between_those_O_Å": 2.38, "nearest_O's_metals": "In at 2.08 Å (5 O), Ga at 2.23 Å (5 O), Zn at 2.25 Å (6 O), In at 2.41 Å (6 O)", "Bader_charge_e": 0.6}], "atoms_within_3.5_Å_of_the_moving_H_xyz": "H 0.00 0.00 0.00; O 0.95 -0.36 -0.59; O -1.21 0.14 0.26; In -0.95 0.38 -1.86; Ga -1.07 -1.41 1.28; Zn 1.75 0.34 1.40; O 0.57 1.93 1.38; O 0.46 -0.88 2.32; Ga 0.63 -2.49 -1.16; O -0.26 -2.82 0.44; O -0.58 -1.69 -2.29; Ga -1.24 2.03 1.67; O -0.24 2.54 -1.57; In 2.99 -0.31 -1.02; O 2.91 1.71 -0.18; In 1.38 3.18 -0.26", "imaginary_wavenumber_cm⁻¹": 709}, "end": {"hydrogen_is": "a hydroxyl", "hydrogen": [{"nearest_O_Å": 0.971, "next_O_Å": 2.04, "between_those_O_Å": 3.01, "nearest_O's_metals": "In at 2.08 Å (5 O), In at 2.17 Å (6 O)", "Bader_charge_e": 0.57}]}, "end_over_the_start_eV": {"r²SCAN": 0.62, "HSE06": 0.61, "DD-PBE0": 0.6, "HISS": 0.54, "HSE06, relaxed": 0.61}, "barrier_eV": {"r²SCAN": 1.04, "HSE06": 1.12, "DD-PBE0": 1.14, "HISS": 1.25, "HSE06, relaxed": 1.1}, "barrier's_range_across_methods": {"eV": 0.21, "percent_of_their_mean": 18}, "zero-point_change_eV": -0.15, "rates": {"100 °C": {"prefactor_THz": 1800.0, "log10_of_the_rate_per_second": {"r²SCAN": 1.2, "HSE06": 0.2, "DD-PBE0": -0.2, "HISS": -1.6, "HSE06, relaxed": 0.3}, "range_in_decades": 2.8, "H's_rate_over_D's": 4.0}, "250 °C": {"prefactor_THz": 500.0, "log10_of_the_rate_per_second": {"r²SCAN": 4.7, "HSE06": 3.9, "DD-PBE0": 3.7, "HISS": 2.7, "HSE06, relaxed": 4.1}, "range_in_decades": 2.0, "H's_rate_over_D's": 2.7}, "400 °C": {"prefactor_THz": 260.0, "log10_of_the_rate_per_second": {"r²SCAN": 6.6, "HSE06": 6.1, "DD-PBE0": 5.8, "HISS": 5.1, "HSE06, relaxed": 6.1}, "range_in_decades": 1.6, "H's_rate_over_D's": 2.2}}}]}, {"charge": "−1", "start": {"hydrogen_is": "H on metal", "hydrogen": [{"nearest_O_Å": 2.485, "its_metals": "In at 1.90 Å (5 O), In at 1.97 Å (6 O)", "Bader_charge_e": -0.43}]}, "search": "22 relaxations at neighbouring places, 16 NEBs and 16 saddles", "ionising": "It can give electrons to the conduction band, as it becomes a hydroxyl. In r²SCAN the lowest such way found has its top 0.84 eV over the start. That is only an upper bound, and has no rate, since the band lies well over its true edge at this k-point.", "hops": [{"hop": "H moves among the metals", "saddles_on_the_way": 3, "at_the_highest": "a rearrangement on the way", "H_moves_Å": [2.84], "film's_change": {"furthest_move": "O by 1.19 Å", "move_over_0.5_Å": "1 O", "bonds_broken": "1 In–O", "bonds_made": "1 In–O"}, "saddle": {"its_unstable_mode_moves_most": "Ga", "hydrogen": [{"nearest_O_Å": 2.403, "its_metals": "Ga at 1.98 Å (3 O), In at 2.11 Å (5 O), In at 2.15 Å (6 O)", "Bader_charge_e": -0.5}], "moving_O's_metals": "Ga at 1.87 Å (5 O), Ga at 1.91 Å (5 O)", "atoms_within_3.5_Å_of_the_moving_O_xyz": "O 0.00 0.00 0.00; Ga 0.40 -1.79 0.39; Ga -1.50 0.91 0.76; Ga 1.91 1.51 -0.26; Zn 0.15 -0.05 -2.56; O 1.15 1.54 -1.91; O -2.42 -0.77 1.05; O 1.56 -2.12 -1.22; O -0.98 2.73 -0.32; O -0.98 1.83 2.28; O 2.05 -1.89 1.33; O 3.10 0.33 0.42; O 1.19 0.23 3.06; O 1.61 2.78 1.07; O -0.54 -3.33 -0.49; O -1.52 -1.02 -2.97", "imaginary_wavenumber_cm⁻¹": 151}, "end": {"hydrogen_is": "H on metal", "hydrogen": [{"nearest_O_Å": 2.364, "its_metals": "Ga at 1.67 Å (4 O), In at 2.14 Å (5 O)", "Bader_charge_e": -0.49}]}, "end_over_the_start_eV": {"r²SCAN": 0.2, "HSE06": 0.32, "DD-PBE0": 0.36, "HISS": 0.5}, "barrier_eV": {"r²SCAN": 0.51, "HSE06": 0.54, "DD-PBE0": 0.55, "HISS": 0.61}, "barrier's_range_across_methods": {"eV": 0.1, "percent_of_their_mean": 18}, "zero-point_change_eV": -0.05, "other_saddles_that_slow_it": [{"over_r²SCAN's_highest_eV": {"r²SCAN": -0.01, "HSE06": -0.01, "DD-PBE0": 0.0, "HISS": -0.02}, "imaginary_wavenumber_cm⁻¹": 67, "zero-point_change_eV": -0.02, "prefactor_THz": {"100 °C": 20.0, "250 °C": 22.0, "400 °C": 24.0}}, {"over_r²SCAN's_highest_eV": {"r²SCAN": -0.02, "HSE06": -0.01, "DD-PBE0": 0.0, "HISS": 0.0}, "imaginary_wavenumber_cm⁻¹": 54, "zero-point_change_eV": -0.02, "prefactor_THz": {"100 °C": 28.0, "250 °C": 29.0, "400 °C": 30.0}}], "rates": {"100 °C": {"prefactor_THz": 26.0, "log10_of_the_rate_per_second": {"r²SCAN": 6.2, "HSE06": 5.7, "DD-PBE0": 5.5, "HISS": 4.8}, "range_in_decades": 1.4, "H's_rate_over_D's": 1.0}, "250 °C": {"prefactor_THz": 20.0, "log10_of_the_rate_per_second": {"r²SCAN": 8.1, "HSE06": 7.8, "DD-PBE0": 7.6, "HISS": 7.1}, "range_in_decades": 1.0, "H's_rate_over_D's": 1.0}, "400 °C": {"prefactor_THz": 18.0, "log10_of_the_rate_per_second": {"r²SCAN": 9.1, "HSE06": 8.9, "DD-PBE0": 8.8, "HISS": 8.4}, "range_in_decades": 0.8, "H's_rate_over_D's": 1.0}}, "notes": ["Its rates, and H's over D's (in r²SCAN), count the other saddles given too, while the barrier and the prefactor beside them are those of r²SCAN's highest alone. A height over it is from single points at both saddles, as the search left them, with spin tested only at a narrow gap."]}, {"hop": "from H on metal to a hydroxyl", "saddles_on_the_way": 1, "H_moves_Å": [1.99], "film's_change": {"furthest_move": "O by 0.84 Å", "move_over_0.5_Å": "3 O", "bonds_broken": "2 In–O", "bonds_made": "1 Ga–O"}, "saddle": {"its_unstable_mode_moves_most": "H", "hydrogen": [{"nearest_O_Å": 1.452, "its_metals": "In at 1.80 Å (3 O), In at 2.24 Å (6 O)", "Bader_charge_e": -0.08}], "atoms_within_3.5_Å_of_the_moving_H_xyz": "H 0.00 0.00 0.00; O 0.34 1.40 0.21; In -0.73 -1.39 -0.89; In 1.99 -0.01 1.04; Zn 0.86 1.84 -1.60; O -2.42 0.69 -0.82; In -1.51 2.31 0.24; O 2.74 0.36 -0.84; O 1.14 -2.09 -2.00; O -1.76 -2.50 0.62; Ga 2.11 -0.56 -2.35; O 1.28 -0.18 2.98; O 2.30 -2.26 0.37; O 1.23 0.83 -3.17", "imaginary_wavenumber_cm⁻¹": 784}, "end": {"hydrogen_is": "a hydroxyl", "hydrogen": [{"nearest_O_Å": 0.997, "next_O_Å": 2.51, "between_those_O_Å": 2.92, "nearest_O's_metals": "Zn at 2.01 Å (5 O), In at 2.11 Å (6 O), In at 2.49 Å (6 O)", "Bader_charge_e": 0.44}], "trapped_electrons": {"of_the_highest_filled_level": "In with 3 O has 21% (and gains 0.81 e)"}}, "end_over_the_start_eV": {"r²SCAN": 0.53, "HSE06": 0.43, "DD-PBE0": 0.48, "HISS": 0.58}, "barrier_eV": {"r²SCAN": 1.02, "HSE06": 0.97, "DD-PBE0": 0.99, "HISS": 1.04}, "barrier's_range_across_methods": {"eV": 0.07, "percent_of_their_mean": 7}, "zero-point_change_eV": -0.04, "rates": {"100 °C": {"prefactor_THz": 46.0, "log10_of_the_rate_per_second": {"HSE06": 0.6, "DD-PBE0": 0.2, "HISS": -0.4}, "range_in_decades": 1.0, "H's_rate_over_D's": 2.1}, "250 °C": {"prefactor_THz": 31.0, "log10_of_the_rate_per_second": {"HSE06": 4.1, "DD-PBE0": 3.9, "HISS": 3.4}, "range_in_decades": 0.7, "H's_rate_over_D's": 1.7}, "400 °C": {"prefactor_THz": 26.0, "log10_of_the_rate_per_second": {"HSE06": 6.2, "DD-PBE0": 6.0, "HISS": 5.6}, "range_in_decades": 0.5, "H's_rate_over_D's": 1.5}}, "notes": ["At the saddle, in r²SCAN, the highest filled level lies over the conduction edge or within 0.3 eV of it, so in a larger cell the band may take its electrons.", "At the end, in r²SCAN, the highest filled level lies over the conduction edge or within 0.3 eV of it, so in a larger cell the band may take its electrons."]}], "notes": ["At the start, relaxing in HSE06 led to another structure, with a move of 0.5 Å, so that has no value."]}], "note_on_the_runs": "A run of rough relaxations has up to four, with the time of all and the steps of the longest.", "run_times": ["rough r²SCAN relaxations of a search, in our DFT code, 11 runs (175 atoms): 152 to 3,162 s each on 4 vCPUs (AMD EPYC, Intel Xeon).", "rough r²SCAN bands, with their saddles and descents, in our DFT code, 21 runs (175 atoms): 93 to 3,771 s each on 8 vCPUs (AMD EPYC, Intel Xeon).", "rough r²SCAN bands, with their saddles and descents, in our DFT code, 25 runs (175 atoms): 161 to 16,723 s each on 4 vCPUs (AMD EPYC, Intel Xeon).", "r²SCAN saddle search and single point, in our DFT code, 6 runs (175 atoms): 192 to 598 s each on 8 vCPUs (AMD EPYC, Intel Xeon).", "single points in HSE06, DD-PBE0, HISS, with the search for lower states, in our DFT code, 10 runs (175 atoms): 41 to 66 s each on one H100.", "HSE06 saddle search and single point, in our DFT code, 5 runs (175 atoms): 32 to 46 s each on one H100.", "r²SCAN relaxation and single point, in our DFT code, 5 runs (175 atoms): 176 to 433 s each on 8 vCPUs (AMD EPYC, Intel Xeon).", "HSE06 relaxation and single point, in our DFT code, 5 runs (175 atoms): 25 to 35 s each on one H100.", "the whole cell's rough r²SCAN force constants, by finite differences, in our DFT code, 10 runs (175 atoms): 203 to 265 s each on one H100.", "single points in r²SCAN, HSE06, DD-PBE0, HISS, with the search for lower states, in our DFT code, 5 runs (175 atoms): 41 to 52 s each on one H100."]}